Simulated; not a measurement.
{"step": "Pt(MeCp)(CH3)3* + O* → Pt(MeCp)(CH2)(CH3)2* + OH*", "abbreviations": {"MeCp": "methylcyclopentadienyl, C6H7"}, "face": "Pt(111)", "about": "Part of a network of reactions for the thermal atomic layer deposition of Pt on itself. The slab was cut from the crystal at rev-vdW-DF2's lattice (a = 3.954 Å), and is 6.8 Å thick, with its lowest 50% of atoms held. In rev-vdW-DF2's tests of this slab with Cl, CO and an adatom, a finer k-mesh than the energies' moved an energy of adsorption by up to 0.02 eV (1.5%), a wider cell (where the site was the same) by 0.03 eV (1.7%), and more held layers by 0.04 eV (2.7%), where the percentages are of those energies' mean size.", "method": "Plane-wave PAW DFT in our DFT code. rev-vdW-DF2 made the structures and vibrations, from starts that learned potentials proposed, and r²SCAN+rVV10, optB88-vdW and RPBE are single points on those structures. optB88-vdW is close kin to rev-vdW-DF2, so their agreement shows little, and RPBE has no dispersion, so it binds large fragments too weakly. A star marks what is adsorbed. Each fragment is alone in its cell on a clean face, where a film that grows is crowded and rough. Energies are electronic, with no zero-point energy unless they say so. The slab is Pt100, with its lowest 50 atoms held, in a cell of 1.69 nm² by 27.5 Å, with a dipole correction. Its k-mesh is 2×2 shifted for structures and 2×2 shifted for energies, which are extrapolated from a Gaussian smearing of 0.2 eV. Each energy had a search for lower electronic states. rev-vdW-DF2's also tested for a magnet, and the other methods have spin only where it found one. Wavenumbers are with the slab held still, so by the reduced mass the stretch of a bond to one of its atoms is too low, by up to about half where that atom is much the lighter. Reactants and products are each at their lowest found, and apart, from runs that aren't among those timed here. For a metal complex that any cycle doses, a whole silane, H2, O2, O3 and N2O, that is only among the forms in which it lands from the gas. Atoms count as bonded within 1.22 times the sum of their covalent radii plus 0.1 Å, and hollows of different stacking aren't told apart.", "search": "The learned potential PET-MAD began 18 scans and 40 guesses with the bonds half made, and refined the lowest, which it also tried at 24 other places. Another learned potential climbed from 32 copies of the lowest tops. DFT tried 2 of the lowest paths, and a lower one may exist. Moves between sites and conformers are taken to be faster than the step. One calculator jumped between all these structures, which is the likely cause of any warning on its trajectory's energy.", "known_errors": ["Against 15 barriers of small molecules on Ru, Rh, Ir and NiAl, derived from measurements (three are those of functionals that match molecular beams, one of them RPBE), the mean absolute error was 0.41 eV (46% of the mean size) in rev-vdW-DF2, 0.50 (55%) in r²SCAN+rVV10, 0.35 (39%) in optB88-vdW and 0.16 (18%) in RPBE. On average rev-vdW-DF2 put the 7 from the gas 0.56 eV (77%) too low, the 5 splittings on the surface 0.29 eV (31%) too low and the 3 recombinations 0.28 eV (22%) too high. In rev-vdW-DF2, 29 differences between them of over 0.2 eV (0.87 on average) were 58% off, and 86% had the right sign. So rev-vdW-DF2 missed our pass mark (0.2 eV and 25%, with differences under 50% off and 85% right in sign). RPBE met it. Trends between faces are barely tested. No measured case had a halogen, a precursor or a large ligand, or was on Mo or a silicide.", "In all 26 whole reactions that were checked against tabulated enthalpies (of metal halides, carbonyls and RuO₄), all four methods put the way from the gaseous precursor to the film too far uphill, by a mean 1.6 to 1.9 eV a molecule (47% to 57% of the mean size). Their spread doesn't show this error, and how it's shared among the steps is unknown.", "A random 162 steps were searched again on PET-MAD alone, about three times as hard and from another seed. In rev-vdW-DF2 its top was over 0.1 eV lower (about 14% of a typical barrier) in 24, and that much higher in 11. Only 10 of the lower ones were converged saddles that lead to the products, and those were at most 0.5 eV lower.", "As a test of the program alone, VASP made r²SCAN+rVV10 single points on the same structures for 1099 steps of smaller fragments without spin. Its barriers differed from our DFT code's by a mean 0.004 eV (0.6% of their mean size), and by at most 0.03."], "outcome": "The top is a saddle that was converged on DFT's forces, with a negative curvature along its mode. DFT relaxations from its two sides gave the structures before and after it. Those could stop at 0.05 eV/Å, so either may be a shelf and no true minimum.", "top_above_the_reactants_eV": {"rev-vdW-DF2": 1.38, "r²SCAN+rVV10": 1.58, "optB88-vdW": 1.3, "RPBE": 1.09, "range": "0.49 eV, 37% of their mean size (0.28 eV without RPBE)"}, "reaction_energy_eV": {"rev-vdW-DF2": -1.49, "r²SCAN+rVV10": -1.68, "optB88-vdW": -1.41, "RPBE": -0.6, "range": "1.08 eV, 83% of their mean size (0.27 eV without RPBE)", "signs": "agree"}, "rates": {"about": "By transition-state theory, at kT/h over the highest in free energy of the top and the two sides, with no tunnelling, diffusion or count of equivalent paths. Where two fragments meet, a constant is per site, and is to be multiplied by both coverages. The adsorbate's atoms vibrate harmonically on a rigid slab, with imaginary modes and those under 50 cm⁻¹ raised to that, which understates the entropy of what is loosely bound.", "°C": [200, 300, 400], "forward": {"rev-vdW-DF2_zero_point_change_to_the_top_eV": -0.08, "rev-vdW-DF2_prefactor_over_the_top_at_300_°C_per_s": "5.1e+12", "log10_rate_constant_per_s": {"rev-vdW-DF2": [-1.1, 1.3, 3.0], "r²SCAN+rVV10": [-3.3, -0.5, 1.5], "optB88-vdW": [-0.3, 2.0, 3.6], "RPBE": [2.0, 3.9, 5.2], "range": [5.3, 4.4, 3.7], "range_without_RPBE": [3.0, 2.5, 2.1]}}, "backward": {"rev-vdW-DF2_zero_point_change_to_the_top_eV": -0.11, "rev-vdW-DF2_prefactor_over_the_top_at_300_°C_per_s": "2.1e+14", "log10_rate_constant_per_s": {"rev-vdW-DF2": [-15.2, -10.0, -6.3], "r²SCAN+rVV10": [-19.4, -13.5, -9.3], "optB88-vdW": [-13.5, -8.6, -5.1], "RPBE": [-2.6, 0.4, 2.6], "range": [16.8, 13.9, 11.9], "range_without_RPBE": [5.9, 4.9, 4.2]}}}, "in_rev-vdW-DF2": {"apart": {"Pt(MeCp)(CH3)3*": "C to 1 Pt (×3)", "O*": "O to 3 Pt", "Pt(MeCp)(CH2)(CH3)2*": "Pt to 3 Pt; C to 1 Pt (×5)", "OH*": "O to 2 Pt"}, "along_the_path": {"before": {"eV_against_the_top_on_the_structures_mesh": -0.88, "parting_C6–H7_Å": 1.1, "forming_H7–O27_Å": 3.79, "bonded": "H to 1 Pt; O to 3 Pt"}, "top": {"eV_against_the_top_on_the_structures_mesh": 0.0, "parting_C6–H7_Å": 1.33, "forming_H7–O27_Å": 1.39, "bonded": "C to 1 Pt; O to 2 Pt"}, "after": {"eV_against_the_top_on_the_structures_mesh": -0.83, "parting_C6–H7_Å": 2.58, "forming_H7–O27_Å": 1.0, "bonded": "C to 1 Pt; O to 2 Pt"}}, "at_the_top": {"bonds_to_the_slab_Å": {"C6–Pt(s)": [2.18], "O27–Pt(s)": [2.03, 2.04]}, "own_bonds_Å": {"Pt1–C2": 2.08, "Pt1–C6": 2.2, "C6–H7": 1.33, "Pt1–C10": 2.08, "Pt1–C18": 2.37, "C14–C18": 1.49, "Pt1–C19": 2.23, "C18–C19": 1.45, "Pt1–C21": 2.28, "C19–C21": 1.45, "Pt1–C23": 2.37, "C21–C23": 1.41, "Pt1–C25": 2.41, "C18–C25": 1.42, "C23–C25": 1.44}, "bader_charge_e": -0.21, "bader_charges_e": {"Pt1": 0.54, "C2": -0.07, "C6": -0.35, "C10": -0.1, "C14": 0.04, "C18": -0.04, "C19": -0.11, "C21": -0.07, "C23": -0.08, "C25": -0.07, "O27": -0.8}, "work_function_eV": {"clean": 5.94, "with_it": 4.68}, "d_band_centre_of_the_bonded_atoms_when_clean_eV": -2.17, "largest_move_of_a_slab_atom_Å": 0.22, "wavenumbers_cm-1": "1161i 13 29 31 44 62 89 112 127 136 153 174 186 191 217 239 245 253 277 316 337 364 392 429 529 533 558 575 577 615 617 783 813 819 827 835 846 853 861 891 892 913 959 964 1001 1013 1028 1032 1058 1200 1201 1209 1221 1234 1314 1344 1359 1363 1379 1399 1406 1418 1427 1429 1435 1473 2919 2936 2947 2989 2991 3011 3016 3036 3038 3049 3078 3114 3133 3144 3155", "structure_Å": "Pt1 0.00 0.00 4.04; C2 -0.83 -1.67 4.96; H3 -1.09 -1.40 5.99; H4 -1.73 -2.01 4.44; H5 -0.07 -2.48 4.97; C6 0.08 -1.35 2.31; H7 0.03 -0.08 1.93; H8 -0.78 -2.00 2.47; H9 1.03 -1.87 2.49; C10 -1.98 0.45 3.60; H11 -2.58 0.44 4.52; H12 -2.39 -0.28 2.89; H13 -1.99 1.45 3.15; C14 0.04 3.43 4.07; H15 0.50 4.32 4.53; H16 0.09 3.56 2.97; H17 -1.02 3.41 4.36; C18 0.76 2.20 4.50; C19 0.50 1.42 5.69; H20 -0.23 1.66 6.46; C21 1.48 0.35 5.74; H22 1.55 -0.40 6.53; C23 2.27 0.42 4.57; H24 3.08 -0.25 4.30; C25 1.82 1.56 3.81; H26 2.23 1.88 2.85; O27 0.05 1.22 1.45; Pt(s) 0.06 -1.24 0.13; Pt(s) -1.40 1.45 0.05; Pt(s) 1.51 1.44 0.04"}}, "notes": ["Pt(MeCp)(CH3)3* is taken as it lands from the gas, with no full bond from its Pt to the slab. A form with one may be much lower, and may be the one in which it lands on another face.", "Whatever has over nine atoms other than H is in a wider cell than the rest. Each energy is taken against its own cell's clean slab."], "doubts": ["Some of these results are doubtful; see the notes after them."], "notes_on_the_results": {"doubts": ["Pt(MeCp)(CH2)(CH3)2* has a ring that lies on the slab, and holds its Pt by only one carbon, so it's well on the way to splitting."]}, "run_times": ["a search for a fragment's poses with the learned potential PET-MAD (126 atoms): 1,282 s on 16 vCPUs (Intel Xeon).", "a search for a step's saddles with the learned potential PET-MAD (127 atoms): 3,695 s on 16 vCPUs (AMD EPYC).", "rev-vdW-DF2 search for a saddle and its ends in our DFT code, with the learned potential PET-MAD choosing the steps, 2 runs (127 atoms): 1,775 to 5,418 s each on 16 vCPUs (AMD EPYC).", "rev-vdW-DF2 relaxation of a slab in our DFT code (100 atoms): 124 s on 16 vCPUs (Intel Xeon).", "rev-vdW-DF2 single point on a slab in our DFT code, with a search for lower electronic states, 3 runs (100 to 127 atoms): 143 to 1,096 s each on 16 vCPUs (AMD EPYC, Intel Xeon).", "r²SCAN+rVV10 single point on a slab in our DFT code, with a search for lower electronic states, 2 runs (100 to 127 atoms): 306 to 1,355 s each on 16 vCPUs (AMD EPYC, Intel Xeon).", "optB88-vdW single point on a slab in our DFT code, with a search for lower electronic states, 2 runs (100 to 127 atoms): 60 to 212 s each on 16 vCPUs (AMD EPYC, Intel Xeon).", "RPBE single point on a slab in our DFT code, with a search for lower electronic states, 2 runs (100 to 127 atoms): 179 to 234 s each on 16 vCPUs (Intel Xeon).", "searches for saddles and their ends with a learned potential, and not DFT (127 atoms): 14 s on one shared H100.", "rev-vdW-DF2 force constants of an adsorbate by finite differences in our DFT code, 5 runs (127 atoms): 1,783 to 5,028 s each on 16 vCPUs (AMD EPYC, Intel Xeon)."]}